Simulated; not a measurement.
{"formula": "TiO2", "space_group": "P4_2/mnm", "property": "point defect", "of": {"defect": "Mg on Ti's site"}, "method": {"name": "r²SCAN supercell at one k-point, searched from several starting structures in PBEsol, relaxed in VASP, given its energies by single points in our DFT code, corrected for its size, and set against HSE06's band edges, with VASP's changes of energy in a larger supercell of 192 atoms", "program": "VASP 6.6.1 for the supercells' structures, with our DFT code for their energies, our DFT code for the band edges and the permittivity, and pydefect 0.10.1 for the correction", "known_error": "This sort of defect wasn't checked systematically, but donors' levels deeper than 0.1 eV were 0.4 eV from measured ones on average, and anion vacancies' 0.6 eV; formation energies were 0.5 eV off for Schottky and Frenkel pairs, nearly all in halides, and a like calculation of neutral oxygen vacancies was 0.8 eV off; those tests had no larger supercell. All those tests but the oxygen vacancies' had VASP's energies for the supercells, and not our DFT code's. The cells weren't relaxed again in our DFT code, which would usually change the energies only slightly."}, "notes": ["Charges from 0 to −2 were calculated, in a supercell of 78 atoms whose images lie 9.7 Å apart. There, at one mean-value k-point, away from Γ, VASP relaxed 14 defect structures with PBEsol, and then, with r²SCAN, the best at each charge that the defect held. A relaxation stops, often at its first step in the second functional, once it is predicted to gain under 4 meV more in the first or 8 meV in the second, and that gain is counted. One that runs out of steps may have up to 50 meV left. The size correction (after Kumagai and Oba) uses a static permittivity of over 200.", "The remaining notes are on the crystal's structure and ground state.", "A real form can lie above another if it is made at high pressure or temperature. DFT can also misrank two forms, as r²SCAN puts rutile above anatase, and hcp Co above bcc.", "The gap in r²SCAN is typically 20 to 30% too narrow, by our tests."], "structure": {"cell": {"a": 4.597, "c": 2.954}, "sites": [["Ti", "2a", 0, 0, 0], ["O", "4f", 0.3046, 0.3046, 0]], "relaxed_in": "r²SCAN", "starting_structure": "a measured one from the Crystallography Open Database"}, "values": {"host_band_gap_eV": 3.38, "stable_charges": [0, -2], "further_charges_may_be_stable": true, "transition_levels": [{"charges": "0/-2", "above_valence_band_eV": 0.23, "below_conduction_band_eV": 3.15}], "formation_energy_with_fermi_level_at_valence_band_top_eV": {"0": 3.66, "-2": 4.12}, "formation_energy_with_fermi_level_in_mid_gap_eV": 0.73, "growth_for_these_energies": {"favours_the_defect": "most", "chemical_potentials_from_elements_at_0_K_eV": {"Mg": -5.23, "Ti": -7.74}, "in_equilibrium_with": ["O₂ gas at 1000 K and 1 bar", "solid MgTi₂O₅ from the Materials Project"]}}, "ground_state": {"method": "r²SCAN", "program": "our DFT code", "energy_above_hull_meV_per_atom": 14, "magnetic_order": "none"}, "notes_on_the_results": {"notes": ["Aligned by the mean electrostatic potential, HSE06's valence-band top lies 0.62 eV below r²SCAN's, and its conduction-band bottom 0.57 eV above r²SCAN's, whose gap is 2.19 eV with the supercell's settings. Unless it is said below, a deep level stays put while those edges move, so its depth changes by that edge's shift.", "The formation energies and levels are from single points in our DFT code with r²SCAN, at the same k-point, on the structures that VASP relaxed: the perfect cell's and the defect's at charges of 0 and −2. The elements' energies are our DFT code's too, as the chemical potentials are. The structures, the spins, the orbitals that decide which states count and the changes in the larger supercell are VASP's. So are r²SCAN's own gap and band edges above.", "With r²SCAN, VASP also relaxed the states that are stable or nearly so in a larger supercell, of 192 atoms whose images lie 13.0 Å apart, and corrected them likewise. That changed their energies by 0.00 eV at 0 and +0.09 eV at −2. The results include those changes, while the structures and any other state's energy are the first cell's. Counting from the valence-band top, the first cell alone gave (0/−2) at 0.18 eV.", "The level (0/−2) takes more than one electron at once (negative U), and there the charge −1 lies 0.22 eV higher by a hydrogen-like estimate.", "At a charge of −2, it has 6 O at 2.05 Å, where Ti had 6 O at 1.95 to 1.98 Å. At a charge of 0, it has 6 O at 1.92 to 2.08 Å, where Ti had 6 O at 1.95 to 1.98 Å, and one O atom has moved 0.9 Å off its site, and two O have formed a bond of 1.49 Å.", "No run was made at a positive charge, since the search stops where PBEsol shows no level of the defect's own for more holes, so such a state isn't ruled out.", "O₂ is taken as no richer than at 1000 K and 1 bar, and all else is at 0 K. With the Fermi level less than 1.32 eV below the conduction-band bottom its energy is below zero, so it would form until it had pushed the Fermi level back.", "The level (0/−2) lies inside r²SCAN's own valence band, and would leave the gap if it moved with that edge to HSE06's. This Mg has no valence electron left to give once the defect's charge is −2, so at 0 the further holes are on the host's atoms. Only the nearest neighbours are listed, so longer bonds may be left out. In such a compound of Ti, HSE06's gap may be too wide as well as too narrow, and the levels' depths err with it. The edges' error also passes into the formation energies of charged states, and of those with a shallow or localised carrier.", "The functionals r²SCAN, HSE06 and DD-RSH-CAM agree that this defect can turn negative (an acceptor level), and that it is stable at a charge of 0 and −2. A level counts here however deep it is, and needn't dope the crystal. Further charges may be stable in each. The one level that can be compared is (0/−2): r²SCAN, HSE06 and DD-RSH-CAM put it 7%, 13% and 19% of the way up their gaps, and differ by 12% of the gap. These results aren't independent: each hybrid starts from r²SCAN's structures and spins and tries no other charge, and r²SCAN takes HSE06's band edges. The programs differ too, since r²SCAN's energies are our DFT code's and a hybrid's are VASP's, which can account for part of any disagreement. In r²SCAN, the two programs put this defect's levels up to 0.05 eV apart, or 1.5% of the gap.", "The remaining notes are on the crystal's structure and ground state.", "The crystal lies 14 meV per atom above another structure of this formula, a measured one (COD 7206075) in space group I4_1/amd."]}, "run_times": {"this_property": ["Our DFT code, r²SCAN single point, 4 runs: from 5 s (6 atoms, 144 k-points) to 26 s (78 atoms, 1 k-point) on 4 vCPUs, summing to 70 s.", "Our DFT code, HSE06 single point with band energies (6 atoms, 200 k-points, bands at 3 k-points): 17 s on 16 vCPUs (AMD EPYC).", "Our DFT code, r²SCAN single point with band energies (6 atoms, 490 k-points, bands at 4 k-points): 9 s on 4 vCPUs (Intel Xeon).", "Our DFT code, r²SCAN DFPT Γ-point phonons, permittivity and Born charges with their ground state (6 atoms, 216 k-points, further k-points of its own for the field's response): 23 s on 4 vCPUs (AMD EPYC).", "Our DFT code, r²SCAN DFPT Γ-point phonons with their ground state (6 atoms, 882 k-points): 14 s on 16 vCPUs (AMD EPYC).", "pydefect, finite-size charge corrections, 14 runs: 1 to 3 s each on 4 vCPUs (AMD EPYC), summing to 29 s.", "Its runs, timed or not, include those on the perfect crystal, and any on an element, but not those behind its hull of competing phases."]}}